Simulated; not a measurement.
{"formula": "CoFeAlS4", "space_group": "P4_122", "property": "relaxed structure and formation energy", "method": {"name": "r²SCAN", "program": "dft", "known_error": "On compounds other than oxides and halides in our tests, it missed measured formation enthalpies by 0.06 eV per atom and volumes by 1.6% on average. Its competing phases and elements may have used any of our builds. Put on one zero, their energies agreed within 0.13 meV per atom in nine of ten, but about one magnetic run in fifty ended in another state."}, "notes": ["A learned potential took the relaxation's first steps, and DFT finished it. No distortion of lower symmetry was looked for, except any that an order of spins or orbitals brings, so the crystal may be unstable against one.", "The hull is built from a list of measured and predicted phases of these elements, in the same method. Most of those were relaxed by a learned potential and then loosely by DFT, which in a few left the potential's cell as it was.", "In our tests the cohesive energies of 22 transition metals missed by 0.4 eV per atom on average, and a compound carries its elements' errors in proportion.", "A label such as S1 counts that element's sites, in the structure's order.", "Our list of phases has no other structure of this formula, so none was compared.", "Its gap is called direct or indirect in the zone of the magnetic cell, which is twice as large as the crystal's primitive cell and folds its bands.", "r²SCAN's large moments can open a gap in a chalcogenide or pnictide of Fe, Co or Ni that is really a metal, as FeSe is, though a real gap may also be over twice as wide.", "r²SCAN can choose the wrong magnetic order, or give one to a crystal that really has none."], "structure": {"cell": {"a": 6.932, "c": 9.69}, "sites": [["Co", "4a", 0, 0.244, 0], ["Fe", "4c", 0.2494, 0.2494, 0.375], ["Al", "4b", 0.5, 0.2419, 0], ["S", "8d", 0.0182, 0.2363, 0.7643], ["S", "8d", 0.2403, 0.4728, 0.996]], "relaxed_in": "r²SCAN", "before_relaxation": {"source": "a calculated one from the Open Quantum Materials Database", "space_group": "P4_122", "cell": {"a": 6.896, "c": 9.678}, "sites": [["Co", "4a", 0, 0.2448, 0], ["Fe", "4c", 0.2468, 0.2468, 0.375], ["Al", "4b", 0.5, 0.2447, 0], ["S", "8d", 0.0166, 0.2372, 0.7644], ["S", "8d", 0.239, 0.4763, 0.9974]]}}, "values": {"formation_energy_eV_per_atom": -0.786, "energy_above_hull_meV_per_atom": 15, "cohesive_energy_eV_per_atom": 4.33, "band_gap_eV": 0.45, "gap_is_direct": false, "least_direct_gap_eV": 0.49, "density_g_per_cm3": 3.85, "volume_Å3_per_atom": 16.63, "magnetic_order": "antiferromagnetic", "kind_of_order_is_decided_in_this_method": true, "net_moment_μB_per_formula_unit": 0.0, "dimensions_of_bonding": 3, "is_polar": false, "nearest_neighbours_Å": {"Co–S": 2.27, "Fe–S": 2.3, "Al–S": 2.39}, "neighbours": {"Co": "6 S (2 at 2.27, 2 at 2.29 and 2 at 2.30 Å) [CoS₆ octahedron, angles 83 to 95°]", "Fe": "4 S at 2.30 Å [FeS₄ tetrahedron]", "Al": "6 S (2 at 2.39, 2 at 2.40 and 2 at 2.41 Å) [AlS₆ octahedron, angles 82 to 100°]", "S1": "2 Co at 2.27 and 2.29 Å, 1 Fe at 2.30 Å and 1 Al at 2.40 Å", "S2": "1 Fe at 2.30 Å, 1 Co at 2.30 Å and 2 Al at 2.39 and 2.41 Å"}, "shortest_distances_of_other_pairs_Å": {"Co–Co": 3.4, "Co–Al": 3.44, "Al–Al": 3.5}, "lowest_mixture_of_other_formulas": [{"formula": "CoAl2S4", "space_group": "Fd-3m", "share_of_atoms": 0.5, "formation_energy_eV_per_atom": -1.05, "structure_is_by_analogy": true}, {"formula": "Fe4S5", "space_group": "P4/n", "share_of_atoms": 0.286, "formation_energy_eV_per_atom": -0.563, "structure_is_from": "Alexandria"}, {"formula": "Co3S4", "space_group": "Fd-3m", "share_of_atoms": 0.167, "formation_energy_eV_per_atom": -0.541, "structure_is_from": "the Materials Project"}, {"formula": "FeS2", "space_group": "Pnnm", "share_of_atoms": 0.048, "formation_energy_eV_per_atom": -0.518, "structure_is_from": "the Materials Project"}], "energy_above_that_mixture_meV_per_atom": 15}, "notes_on_the_results": {"notes": ["Through its 6 S, Co shares edges with 2 Co and 4 Al, and corners with 6 Fe. Through its 4 S, Fe shares corners with 6 Co and 6 Al. Through its 6 S, Al shares edges with 4 Co and 2 Al, and corners with 6 Fe.", "The formation energy is relative to ferromagnetic fcc Co (lower in r²SCAN than its usual form), ferromagnetic bcc Fe, fcc Al and orthorhombic S₈.", "The FeS₂ in the mixture lies 11 meV per atom below its usual form, which is in space group Pa-3 (COD 7700358)."]}, "run_times": {"relaxation_and_ground_state": ["The learned potential PET-OMat, first guess at the structure, which DFT may not use (28 atoms): 10 s on 4 vCPUs (AMD EPYC).", "r²SCAN single point, 2 runs (28 atoms): 29 s (72 k-points, light settings) and 58 s (36 k-points, spin-polarised) on 4 vCPUs (AMD EPYC).", "r²SCAN single point, 24 runs (spin-polarised): from 17 s (56 atoms, 32 k-points, light settings) to 3.5 min (56 atoms, 96 k-points) on 16 vCPUs (AMD EPYC), summing to 23 min.", "r²SCAN relaxation, 5 runs (spin-polarised): from 34 s (28 atoms, 36 k-points, 6 steps) to 1.8 min (56 atoms, 24 k-points, 5 steps) on 16 vCPUs (AMD EPYC), summing to 4.6 min.", "r²SCAN single point with band energies, 3 runs (56 atoms, 96 k-points, spin-polarised): from 4.4 min (bands at 30 k-points) to 6.6 min (bands at 20 k-points) on 16 vCPUs (AMD EPYC), summing to 17 min.", "Together these used 12 vCPU-hours."]}}